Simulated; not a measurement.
{"material": "amorphous Ta₇₃Ti₁₇Si₁₀ oxide", "nominal_atomic_percent": {"O": 70.28, "Si": 2.97, "Ta": 21.69, "Ti": 5.05}, "how_its_cells_were_made": "The learned potential PET-MAD-S 1.6 cooled 6 melts of about 101 atoms (starting temperature 4000 to 4500 K) at 88 to 99 K/ps, with its pressure corrected to DFT's, to 45% of their starting temperature, and then to 300 K in a few ps. VASP, in r²SCAN+rVV10 without spin, then relaxed each glass's atoms and volume at 0 K. Springs kept the hot anions from pairing. So fast a quench leaves more disorder than a real glass has, and the composition may really crystallise or unmix.", "cell": "Number 5 of 6. One cell's values scatter about the glass's.", "atoms_in_the_cell": {"O": 71, "Si": 3, "Ta": 22, "Ti": 5}, "structure": {"method": "A learned potential's quench, last relaxed in r²SCAN+rVV10 by our DFT code.", "cubic_cell_side_angstrom": 10.992, "positions_angstrom": {"O": [[4.07, 9.89, 3.96], [1.72, 8.4, 8.86], [7.55, 1.56, 1.75], [3.9, 4.09, 8.36], [6.26, 8.23, 5.02], [5.64, 10.38, 1.96], [2.18, 10.21, 6.74], [9.65, 9.52, 8.73], [2.46, 6.77, 3.78], [9.75, 3.94, 6.26], [0.68, 5.71, 5.88], [9.16, 4.86, 2.3], [6.87, 2.19, 6.48], [7.71, 5.98, 9.91], [7.19, 4.45, 5.97], [9.22, 1.18, 9.94], [2.75, 7.73, 6.25], [9.71, 9.51, 1.8], [1.48, 3.34, 6.9], [5.21, 5.52, 10.1], [2.83, 6.95, 10.81], [4.44, 3.56, 6.03], [2.95, 4.17, 0.06], [10.01, 6.38, 8.34], [7.91, 10.44, 3.75], [10.43, 10.82, 4.08], [7.53, 3.17, 3.75], [8.33, 3.44, 0.24], [6.02, 5.86, 7.46], [3.38, 1.41, 0.54], [4.84, 5.94, 4.88], [5.43, 3.07, 0.51], [3.42, 9.96, 9.83], [10.49, 4.84, 10.87], [6.83, 3.61, 8.96], [8.81, 7.26, 0.82], [1.74, 9.28, 4.22], [5.7, 8.29, 10.5], [1.56, 5.31, 8.71], [3.87, 4.8, 2.65], [7.31, 8.31, 2.44], [7.87, 9.66, 0.06], [1.34, 8.36, 1.83], [7.19, 10.98, 8.12], [8.89, 1.08, 5.76], [2.56, 1.33, 8.49], [8.37, 6.93, 6.24], [8.9, 9.54, 6.0], [3.89, 1.08, 6.03], [7.49, 8.15, 8.36], [5.79, 0.34, 10.62], [1.01, 10.36, 10.63], [1.81, 2.81, 2.46], [10.28, 3.49, 8.74], [6.05, 10.91, 5.2], [0.1, 8.2, 6.6], [4.63, 2.02, 2.68], [0.9, 2.12, 10.48], [4.76, 9.89, 7.47], [0.1, 7.63, 10.65], [1.6, 1.25, 4.63], [6.64, 5.37, 1.39], [7.43, 6.0, 3.96], [1.02, 0.05, 2.21], [10.71, 7.84, 3.93], [4.53, 7.48, 2.74], [3.37, 9.32, 1.15], [9.89, 2.55, 3.89], [10.3, 2.25, 1.49], [5.04, 1.95, 8.02], [4.22, 7.29, 8.55]], "Si": [[8.38, 8.78, 1.31], [3.98, 6.15, 3.55], [9.03, 10.73, 4.9]], "Ta": [[3.17, 5.44, 9.71], [10.13, 2.83, 10.49], [0.17, 4.62, 7.4], [6.63, 6.38, 5.56], [2.7, 10.84, 5.11], [5.83, 1.26, 1.34], [3.22, 2.65, 7.21], [6.67, 4.31, 10.71], [8.43, 2.9, 5.38], [3.47, 3.2, 1.7], [1.09, 7.39, 5.2], [5.9, 3.75, 7.28], [9.31, 8.18, 7.23], [0.43, 1.56, 3.05], [8.38, 10.59, 9.48], [6.19, 9.62, 3.78], [9.78, 6.38, 10.25], [2.2, 0.78, 10.23], [1.8, 8.6, 10.83], [5.71, 0.46, 6.97], [6.17, 7.04, 9.1], [3.16, 8.74, 7.76]], "Ti": [[3.05, 8.6, 2.83], [0.12, 9.34, 2.9], [7.91, 6.18, 2.27], [4.88, 9.77, 0.06], [8.74, 3.09, 2.36]]}}, "density": {"method": "The volume that VASP's r²SCAN+rVV10 gave after the learned potential's quench.", "known_error": "It was 4% from the measured density (root mean square) in 45 oxide glasses and dense films.", "g_per_cm3": 6.8}, "thermal_conductivity": {"method": "Calculated by the harmonic theory of Allen and Feldman, in r²SCAN+rVV10 without spin, by our plane-wave PAW DFT code. That relaxed the cell's atoms again at its volume, to 0.003 eV/Å, and found its force constants by perturbation theory, at 500 eV and Γ. They were interpolated to 4×4×4 wavevectors, with the long-ranged forces of the Born charges. A mode's diffusivity sums its couplings to the others by the heat flux, and we gave that sum's delta function a Gaussian's standard deviation of 1.1 meV, which is four spacings of the lower half of the modes. The modes have Bose–Einstein statistics, and the structure is frozen at every temperature. Anharmonicity, the long free paths of sound waves, any electrons' heat and a film's interfaces are left out.", "known_error": "It usually reads low, and it failed its check on films. For about 55 bulk oxide glasses at room temperature, it gave a median 0.8 of the measured value, and 0.65 to 1.1 for eight in ten. About a quarter of those were measured as diffusivities, which we multiplied by our own heat capacities. For 19 oxide and nitride films the median was 0.8 too, but that range was 0.5 to 1.6, and it predicted the changes between one laboratory's films no better than assuming none. In–Zn and In–Ga–Zn oxides read 0.45 to 0.75, and no oxide of Hf or Zr could be checked. Other temperatures are nearly unchecked, and the cold values can be much lower still, as Si₃N₄'s was at 100 K.", "at_300_k_w_per_m_k": 0.755, "along_x_y_and_z_at_300_k_w_per_m_k": [0.724, 0.792, 0.749], "by_temperature_w_per_m_k": {"100 K": 0.37, "150 K": 0.514, "200 K": 0.619, "250 K": 0.697, "300 K": 0.755, "400 K": 0.832, "500 K": 0.878, "600 K": 0.907}}, "dielectric_response": {"method": "Perturbation theory in r²SCAN+rVV10 by our DFT code, on a shifted 2×2×2 mesh, with the ions' part from the harmonic modes at Γ. One soft mode can dominate that part in a cell.", "known_error": "These weren't themselves checked against measurements. In 356 oxide cells both constants were a median 2% above those of a method in VASP, whose static constant erred by about 25% against measured oxides. That one was 1.6 to 1.8 times too high for five of nine films with much La or Zr, and only 0.4 to 0.6 of the four highest measured constants, those of Nb₂O₅, SrTa₂O₆, LaLuO₃ and a bismuth borate.", "electronic_dielectric_constant": 4.42, "static_dielectric_constant": 22.0, "mean_born_charges_e": {"O": -2.53, "Si": 4.05, "Ta": 6.53, "Ti": 4.78}}, "run_times": ["r²SCAN+rVV10 relaxation, perturbation theory with a field and Allen–Feldman sums in our DFT code (101 atoms): 597 s on 16 vCPUs (AMD EPYC)."]}